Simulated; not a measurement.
{"formula": "Sc3Pt2Au3", "space_group": "P-62m", "property": "electric field gradients and quadrupole couplings", "method": {"name": "r²SCAN", "program": "dft", "known_error": "These runs use's own PAW data, which differ from the ground state's."}, "notes": ["The gradients are for atoms at rest. Vzz is the tensor's principal value of largest size. A coupling is the size of eQVzz/h, for the isotope's tabulated quadrupole moment Q (Stone, IAEA, INDC(NDS)-0833, 2021).", "Spin–orbit coupling is left out, which can move the gradients at and beside Pt and Au. In our tests it moved some heavy elements' by next to nothing, and Bi's in Bi₂Se₃ by over half.", "We haven't compared a gradient at Pt with measurement, so the known error doesn't cover it."], "caution": "Some of these results are doubtful; see the notes after them.", "values": {"sites": {"Sc": {"Vzz_1e21_V_per_m2": 3.17, "asymmetry": 0.23, "isotope": "45Sc", "quadrupole_coupling_size_MHz": 16.9, "highest_NQR_line_MHz": 3.6}, "Pt": {"Vzz_1e21_V_per_m2": 29.3, "asymmetry": 0.0}, "Au": {"Vzz_1e21_V_per_m2": 30.4, "asymmetry": 0.06, "Vzz_axis": "along c", "isotope": "197Au", "quadrupole_coupling_size_MHz": 402, "highest_NQR_line_MHz": 201}}}, "structure": {"cell": {"a": 7.199, "c": 3.295}, "sites": [["Sc", "3f", 0.406, 0, 0], ["Pt", "2d", "1/3", "2/3", 0.5], ["Au", "3g", 0.7713, 0, 0.5]], "relaxed_in": "r²SCAN", "starting_structure": "a calculated one from the Alexandria database"}, "ground_state": {"method": "r²SCAN", "program": "dft", "energy_above_hull_meV_per_atom": 26, "magnetic_order": "none"}, "notes_on_the_results": {"notes": ["By Löwdin's projections in the DFT code, Au's d orbitals hold 9.67 electrons, and dxy + dx²−y² − (dxz + dyz)/2 − dz² is −0.05, with z along the axis of Vzz. These counts move charge from anions to cations, so they compare only between sites with like neighbours, and to about 0.03 electron. A positive imbalance makes Vzz more positive, but uneven p orbitals, which aren't counted, often outweigh it.", "The gradient at Pt is what is left of large parts that cancel.", "The gradient at Au is less sure than the known error says. Those of linear gold(I) were 11 to 38% too small, and those of square-planar gold(III) up to 1.9 mm/s off, most of all where the measured one is near zero.", "At Sc and Pt, a coarser mesh of k-points may change the gradient by up to a quarter, or by 0.04 × 10²¹ V/m² where it is small."]}, "run_times": {"this_property": ["r²SCAN single point with electric field gradients (8 atoms, 3,600 k-points): 2.5 min on 4 vCPUs (Intel Xeon).", "r²SCAN single point with electric field gradients on a coarser k-mesh as a check (8 atoms, 1,539 k-points): 26 s on 4 vCPUs (Intel Xeon).", "r²SCAN single point (8 atoms, 735 k-points): 30 s on 4 vCPUs (AMD EPYC).", "Together these used 14 vCPU-minutes."]}}